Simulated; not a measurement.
{"formula": "BaSrAu", "space_group": "P3m1", "property": "optical response and colour of a metal", "method": {"name": "r²SCAN+rVV10", "program": "dft", "known_error": "In our tests on 21 metals, its reflectance near 633 nm missed the measured one by 4 percentage points in the median, but by 19 to 28 in copper, TiN and AuAl₂, and in an earlier test by 38 in VN."}, "notes": ["The spectrum is that of independent particles, without local fields or spin–orbit coupling. The free electrons' damping isn't calculated, but taken as 0.1 eV. The transitions between bands are smeared by 0.1 eV, and their lifetimes, which would smooth peaks and dips, are left out.", "A reflectance is a flat surface's at normal incidence, and the colour is that of its mirror reflection in daylight. They and ε are means over polarisations. The film is free-standing and has that mean ε, and the sunlight is AM1.5G. The sphere is far smaller than the wavelength, and a value for a range is a mean over photon energy.", "r²SCAN+rVV10 puts the filled d bands of Au too high, so any transitions from them begin too low, in a true metal by some tenths of an eV. These are the figures of the magnetic order that is given, and can change much with that order. The plasma energy and colour can be far off if the moments are false. Local fields would change ε most for light polarised perpendicular to its layers.", "The lowest plasmon is taken as the first energy at which ε₁ rises through zero with an ε₂ under 2, or under 5 if that zero is sharp. The strongest peak of energy loss can lie far higher."], "caution": "The crystal's structure or ground state is in some doubt; see the notes after the results.", "values": {"unscreened_plasma_energy_of_free_electrons_eV": 3.03, "least_unscreened_plasma_energy_over_polarisations_eV": 2.83, "polarisation_of_plasmon_and_onset": "along c", "lowest_plasmon_eV": 3.43, "interband_onset_eV": null, "width_of_clear_window_above_plasmon_eV": 0.35, "reflectance_percent": {"450 nm": 63, "550 nm": 66, "633 nm": 68, "650 nm": 69}, "permittivity_at_633_nm": {"ε1": -9.0, "ε2": 8.0}, "interband_ε2": {"0.5 eV": 23, "0.75 eV": 26, "1 eV": 30, "1.25 eV": 21, "1.5 eV": 21, "2 eV": 7.3, "3 eV": 1.6, "5 eV": 3.4}, "plasmonic_quality_−ε1/ε2_at_633_nm": 1.1, "colour_CIELAB": {"L*": 85, "a*": 2, "b*": 3, "C*": 3}, "sunlight_absorbed_by_an_opaque_piece_percent": 38, "daylight_through_a_10_nm_film_percent": 53, "width_of_hyperbolic_range_eV": 0.0, "absorption_of_a_small_sphere_in_water_um2_per_um3": {"400 to 700 nm": 67, "700 to 1350 nm": 6.5}, "mean_interband_ε2_from_800_to_2500_nm": 25}, "structure": {"cell": {"a": 4.595, "c": 7.372}, "sites": [["Ba", "1a", 0, 0, 0], ["Sr", "1b", "1/3", "2/3", 0.4739], ["Au", "1c", "2/3", "1/3", 0.2497]], "relaxed_in": "r²SCAN+rVV10", "starting_structure": "a calculated one from the Alexandria database"}, "ground_state": {"method": "r²SCAN+rVV10", "program": "dft", "energy_above_hull_meV_per_atom": 51, "magnetic_order": "ferromagnetic", "kind_of_order_is_decided_in_this_method": false}, "notes_on_the_results": {"notes": ["The free electrons' plasma energy is 3.03 eV (2.8 across c and 3.4 along c). The plasmon is given for light polarised along c, where the crystal conducts best. That polarisation's ε₁ first rises through zero at 0.66 eV, but with an ε₂ of 24 that is too damped to count as a plasmon. The lowest zero that is sharp, or has little loss, is the plasmon at 3.43 eV. By axis, the lowest plasmons are: 3.62 eV (a zero at 0.61 eV is too damped) across c and 3.43 eV (a zero at 0.66 eV is too damped) along c.", "Up to 8 eV, the mean ε₂ of the transitions between bands has local peaks of 33 at 0.9 eV and 3.6 at 5.2 eV. For light polarised along c, the ε₂ of the transitions between bands is already over 1 at 0.3 eV, the lowest energy that is looked at, so no onset is given. But it falls under 1 higher up. Counting only energies below 5 eV, it stays there longest from 3.31 eV, and that stretch ends at 3.78 eV. It stays under 1 from the plasmon up to 3.78 eV, which is a clear window of 0.35 eV.", "At 633 nm, depending on the polarisation, it reflects 70% across c and 65% along c, a contrast of 4 points by the unrounded values.", "Between 0.5 and 5 eV, a small sphere of it in water absorbs with its most prominent peak at 2.96 eV, where its cross-section for each volume is 155 μm² per μm³ and ε is −3.2 + 1.7i for the polarisation that absorbs most. The sphere's plasmon needs ε₁ near −3.5 and a small ε₂.", "From 3.43 eV to 3.62 eV, ε₁ is negative for one polarisation and positive for another, and that is the widest of several such stretches. But to count as hyperbolic it has to be larger in size than ε₂ in both, and no such range is 0.05 eV wide. Within that stretch it comes nearest at 3.54 eV, where ε is −0.40 + 0.65i across c and 0.52 + 0.83i along c.", "The remaining notes are on the crystal's structure and ground state.", "Another structure of this formula, one built by analogy with a form of SrCaAu, in space group Pbca, lies 40 meV per atom below the crystal.", "The magnetic order is undecided, since no order with opposed spins was tried. DFT often gives a metal weak moments that the real one lacks, so this one's may not be real."]}, "run_times": {"this_property": ["r²SCAN+rVV10 single point with independent-particle optics (3 atoms, 1,944 k-points, 67 bands, k·p interpolation between the k-points, spin-polarised): 52 s on 16 vCPUs (AMD EPYC)."]}}